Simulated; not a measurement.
{"formula": "ZnGaAsS", "space_group": "R3m", "property": "point defect", "of": {"defect": "Si on Ga's site"}, "method": {"name": "r²SCAN supercell at one k-point, searched from several starting structures in PBEsol, corrected for its size, and set against HSE06's band edges", "program": "VASP 6.6.1, with our DFT code for the band edges and the permittivity, and pydefect 0.10.1 for the correction"}, "notes": ["Charges from +1 to −1 were calculated, in a supercell of 48 atoms whose images lie 10.4 Å apart. There, at one mean-value k-point, away from Γ, VASP relaxed twelve defect structures with PBEsol, and then, with r²SCAN, the best at each charge that the defect held. A relaxation stops, often at its first step in the second functional, once it is predicted to gain under 4 meV more in the first or 8 meV in the second, and that gain is counted. One that runs out of steps may have up to 50 meV left. The size correction (after Kumagai and Oba) uses a static permittivity of 10.7 to 11.1 by axis.", "Only the nearest neighbours are listed, so longer bonds may be left out.", "The remaining notes are on the crystal's structure and ground state.", "The gap in r²SCAN is typically 20 to 30% too narrow, by our tests."], "caution": "Some of these results are doubtful; see the notes after them.", "structure": {"cell": {"a": 3.922, "c": 19.163}, "sites": [["Zn", "3a", 0, 0, 0], ["Ga", "3a", 0, 0, 0.4974], ["As", "3a", 0, 0, 0.8732], ["S", "3a", 0, 0, 0.3748]], "relaxed_in": "r²SCAN", "starting_structure": "a calculated one, made by putting other elements into a structure from the Materials Project or the Crystallography Open Database and relaxing it with the learned potential PET-OMat"}, "values": {"host_band_gap_eV": 1.92, "stable_charges": [1, 0], "transition_levels": [{"charges": "+1/0", "above_valence_band_eV": 1.9, "below_conduction_band_eV": 0.02, "kind": "shallow donor"}], "formation_energy_with_fermi_level_at_valence_band_top_eV": {"+1": -0.64, "0": 1.26, "-1": 3.29}, "formation_energy_with_fermi_level_in_mid_gap_eV": 0.31, "growth_for_these_energies": {"favours_the_defect": "most", "chemical_potentials_from_elements_at_0_K_eV": {"Si": 0.0, "Ga": -0.66}, "in_equilibrium_with": ["the phases into which the crystal would decompose, in its place", "solid GaAs from the Materials Project", "solid SiAs (structure by analogy)"]}}, "ground_state": {"method": "r²SCAN", "program": "our DFT code", "energy_above_hull_meV_per_atom": 40, "magnetic_order": "none"}, "notes_on_the_results": {"notes": ["Aligned by the mean electrostatic potential, HSE06's valence-band top lies 0.21 eV below r²SCAN's, and its conduction-band bottom 0.23 eV above r²SCAN's, whose gap is 1.48 eV with the supercell's settings. Unless it is said below, a deep level stays put while those edges move, so its depth changes by that edge's shift.", "The level (+1/0) is shallow: no deeper state of its electron was found by a search that began in PBEsol, and a hydrogen-like model with a calculated band mass of 0.15 free-electron masses binds it by roughly 0.016 eV. No negative state was found to be stable in the gap (though the crossing (+1/−1) lies only 0.05 eV inside the conduction band).", "At a charge of +1, it has 1 S at 2.21 Å and 3 As at 2.35 Å, where Ga had 1 S at 2.35 Å and 3 As at 2.41 Å.", "At a charge of −1 it or the atoms near it can rearrange, but the best such structure that was found misses being stable by 0.12 eV where it comes nearest: it has 1 S at 2.15 Å, 2 As at 2.41 Å and 1 Zn at 2.43 Å, where Ga had 1 S at 2.35 Å and 3 As at 2.41 Å (of which 1 As is now 3.47 Å away), and lies 1.3 Å off the site, and one S atom has moved 0.9 Å off its site.", "These energies put the crystal 40 meV per atom above its competing phases of other formulas, so it is taken as level with them, which narrows the chemical potentials' range or fixes them.", "With the Fermi level less than 0.64 eV above the valence-band top its energy is below zero, so it would form until it had pushed the Fermi level back."], "on_the_method": {"known_error": "Twenty donors' levels were 0.15 eV from measured ones on average, but the seven deeper than 0.1 eV were 0.4 off and the worst 1.4; formation energies were 0.5 eV off for Schottky and Frenkel pairs, nearly all in halides, and a like calculation of neutral oxygen vacancies was 0.8 eV off."}}, "run_times": {"this_property": ["Our DFT code, r²SCAN single point (4 atoms, 108 k-points): 7 s on 4 vCPUs (Intel Xeon).", "Our DFT code, HSE06 single point with band energies (4 atoms, 196 k-points, bands at 1 k-point): 32 s on 16 vCPUs (AMD EPYC).", "Our DFT code, r²SCAN single point with band energies (4 atoms, 256 k-points, bands at 4 k-points): 6 s on 4 vCPUs (AMD EPYC).", "Our DFT code, r²SCAN DFPT Γ-point phonons, permittivity and Born charges with their ground state (4 atoms, 256 k-points, 864-point k-mesh for the density and further k-points of its own for the field's response): 91 s on 4 vCPUs (AMD EPYC).", "pydefect, finite-size charge corrections, 14 runs: 2 to 3 s each on 4 vCPUs (AMD EPYC), summing to 32 s.", "Its runs, timed or not, include those on the perfect crystal, and any on an element, but not those behind its hull of competing phases."]}}